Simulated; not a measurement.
{"material": "Pm-3m Pd₃Sn(110) on Pm-3m NiAl(110)", "family": "joints between two conductors", "design": {"substrate": "NiAl", "film": "Pd3Sn", "fit": 1}, "method": "One abrupt interface between two stoichiometric slabs in vacuum, at 0 K, with the film strained to the substrate. Indices are on the axes of each space group's standard setting. Each crystal was relaxed beforehand in r²SCAN+rVV10 in VASP. The learned potential PET-MAD ranked its faces and endings, and with D3 chose the arrangement, and but for magnetic metals and some other magnets set the film's thinning and inner displacements and each slab's far face, which DFT holds as they are. r²SCAN+rVV10 in our DFT code (PAW, 480 eV, dipole correction) relaxed up to 6 Å on each side of the interface, and the same atoms of each slab alone, for up to three pairs of endings. The values are those of the pair with the highest work of separation less the cost of its two cuts, which is the potential's less what the bare slabs gain in DFT.", "check_against_measurements": {"summary": "The works were compared with published values for 30 pairs. The 6 pairs of solid elements, whose values rest on estimated surface energies, were 0.27 J/m² off (root mean square), but the 24 of a metal on a carbide, nitride or boride, mostly measured as liquid drops and then raised by 28% (the median by which the solid metals' calculated surface energies exceed their liquids' measured surface tensions), were 1.3 J/m² too high on average, and their differences hardly beat predicting none (1.15 against 1.26 J/m²). The work functions of 41 faces, nearly all of elements, were 0.31 eV off, and 0.11 eV too low on average. Works between other compounds, and the distance, are unchecked. About a fifth of the library was added after this comparison: most of its magnets, ordered alloys and semimetals, every crystal of over 24 atoms, and those with Pr, Nd or a noble gas.", "properties": {"work of separation": {"bar": "missed, with an error in a change of 1.18 J/m², against a bar of 0.45 and 1.44 for predicting no change", "least_change_taken_as_resolved": "1.45 J/m²"}, "contact potential": {"bar": "missed, with an error in a change of 0.41 eV, against a bar of 0.30 and 0.82 for predicting no change", "least_change_taken_as_resolved": "0.45 eV"}}}, "warnings": ["Nothing tests how far the two crystals would react in time, or whether this interface could be grown. Other faces, endings or oxygen contents can give very different values."], "substrate": {"formula": "NiAl", "space_group": "Pm-3m", "lattice_lengths_A": [2.857, 2.857, 2.857], "face": "(110)", "cells_in_the_ending": 1, "outer_planes_before_relaxing": "NiAl, NiAl at 2.0 Å", "on_the_relaxed_bare_face": "each element's outermost atom lies at a depth of 0.0 Å for Al and 0.2 Å for Ni", "bare_work_function_eV": 4.88}, "film": {"formula": "Pd3Sn", "space_group": "Pm-3m", "lattice_lengths_A": [3.993, 3.993, 3.993], "face": "(110)", "cells_in_the_ending": 1, "outer_planes_before_relaxing": "Pd₂, PdSn at 1.4 Å, Pd₂ at 2.8 Å", "on_the_relaxed_bare_face": "each element's outermost atom lies at a depth of 0.0 Å for Pd and 1.2 Å for Sn", "note": "The lattice lengths are the unstrained crystal's, and the bare levels the strained film's.", "bare_work_function_eV": 4.33}, "fit": "1 cell of Pd₃Sn(110) on 2 of NiAl(110), with [001] along [1-10], in 23.1 Å² and 44 atoms; the film is strained by +1.2% and +1.2% in the plane and −0.8% along its normal", "values": {"work_of_separation_J_per_m2": 3.4, "shortest_distance_across_A": 2.45, "contact_potential_eV": -0.55}, "standard_errors": {}, "definitions": {"work_of_separation_J_per_m2": "The energy to part the interface into two relaxed slabs, with the film still strained.", "shortest_distance_across_A": "The shortest distance between an atom of the substrate and one of the film.", "contact_potential_eV": "The film's work function less the substrate's, on the bare faces that join."}, "search": ["the learned potential PET-MAD, with D3's dispersion, relaxed 30 placings of 3 pairs of endings, and has a work of separation of 3.62 J/m² for this one", "NiAl ends, before relaxing and in one cell of its face, in NiAl, NiAl at 2.0 Å", "Pd₃Sn ends, before relaxing and in one cell of its face, in Pd₂, PdSn at 1.4 Å, Pd₂ at 2.8 Å"], "other_endings": ["in the same DFT with Pd₃Sn ending in PdSn, Pd₂ at 1.4 Å, PdSn at 2.8 Å, which ranks 0.79 J/m² behind: contact potential −0.30 eV and work of separation 2.61 J/m², with a bare work function of 4.58 eV for Pd₃Sn and Pd–Ni nearest across (its joined cell's furthest atom, of Al, moved 0.36 Å)", "in the same DFT with Pd₃Sn ending in Pd, PdSn at 1.4 Å, Pd₂ at 2.8 Å (the cut goes through a plane of Pd₂, and leaves it partly filled, with Pd), which ranks 0.90 J/m² behind: contact potential −0.56 eV and work of separation 2.66 J/m², with a bare work function of 4.32 eV for Pd₃Sn and Pd–Al nearest across (its joined cell's furthest atom, of Pd, moved 0.55 Å)"], "bonding": "shortest distance across 2.45 Å (Pd–Al, the film's atom first); contacts within 1.17 times their covalent radii and 0.7 Å of both atoms' shortest: Pd–Al 17.3 per nm² at 2.45–2.46 Å, Pd–Ni 17.3 per nm² at 2.81–2.83 Å", "structure": {"cell_A": [[0.0, 4.041, 0.0], [-5.714, 0.0, 0.0], [0.0, 0.0, 38.4]], "symbols": "Ni Al Ni Al Ni Al Ni Al Ni Al Ni Al Ni Al Ni Al Ni Al Ni Al Ni Al Ni Al Pd Sn Pd Pd Pd Sn Pd Pd Pd Sn Pd Pd Pd Sn Pd Pd Pd Sn Pd Pd", "substrate_atoms": 24, "positions_from_the_learned_potential_A": [[-2.86, 2.02, 7.12], [-1.43, 0.0, 6.98], [-2.86, 4.04, 9.09], [-1.43, 2.02, 9.04], [-2.86, 2.02, 11.06], [-1.43, 4.04, 11.07], [-2.86, 0.0, 13.09], [-1.43, 2.03, 13.07], [-2.86, 2.03, 15.07], [-1.43, 0.01, 15.11], [-2.86, 0.02, 17.09], [-1.43, 2.04, 17.06], [-5.71, 2.02, 7.12], [-4.29, 0.0, 6.98], [-0.0, 4.04, 9.09], [-4.29, 2.02, 9.04], [-5.71, 2.02, 11.06], [-4.29, 4.04, 11.07], [-5.71, 0.0, 13.09], [-4.28, 2.02, 13.07], [-5.71, 2.03, 15.07], [-4.28, 0.01, 15.1], [-5.7, 0.02, 17.09], [-4.28, 2.04, 17.06], [-4.28, 0.03, 31.36], [-1.42, 0.03, 31.42], [-0.02, 2.05, 30.17], [-2.82, 2.05, 30.17], [-1.42, 0.03, 28.7], [-4.28, 0.03, 28.7], [-2.85, 2.05, 27.35], [-5.7, 2.05, 27.35], [-4.28, 0.03, 25.94], [-1.42, 0.03, 25.94], [-5.71, 2.05, 24.54], [-2.85, 2.05, 24.54], [-1.42, 0.03, 23.15], [-4.28, 0.03, 23.13], [-2.84, 2.05, 21.79], [-5.71, 2.05, 21.79], [-4.28, 0.03, 20.35], [-1.42, 0.03, 20.3], [-5.7, 2.05, 19.06], [-2.86, 2.05, 19.06]], "relaxed_positions_A": [[-2.86, 2.02, 7.12], [-1.43, 0.0, 6.98], [-2.86, 4.04, 9.09], [-1.43, 2.02, 9.04], [-2.86, 2.02, 11.06], [-1.43, 4.04, 11.07], [-2.86, 0.0, 13.1], [-1.43, 2.02, 13.09], [-2.86, 2.03, 15.09], [-1.43, 0.01, 15.14], [-2.85, 0.01, 17.12], [-1.43, 2.03, 17.09], [-5.71, 2.02, 7.12], [-4.29, 0.0, 6.98], [-0.0, 4.04, 9.09], [-4.29, 2.02, 9.04], [-5.71, 2.02, 11.06], [-4.29, 4.04, 11.07], [-5.71, 0.0, 13.1], [-4.29, 2.02, 13.08], [-5.71, 2.03, 15.09], [-4.28, 0.01, 15.14], [-5.72, 0.01, 17.12], [-4.28, 2.03, 17.1], [-4.28, 0.02, 31.42], [-1.42, 0.02, 31.48], [-0.02, 2.04, 30.22], [-2.83, 2.04, 30.22], [-1.42, 0.02, 28.75], [-4.28, 0.02, 28.75], [-2.85, 2.04, 27.4], [-5.71, 2.04, 27.41], [-4.28, 0.02, 26.0], [-1.42, 0.02, 26.0], [-5.71, 2.04, 24.6], [-2.85, 2.04, 24.6], [-1.42, 0.02, 23.2], [-4.28, 0.02, 23.19], [-2.84, 2.04, 21.84], [-5.72, 2.04, 21.84], [-4.28, 0.02, 20.42], [-1.43, 0.02, 20.39], [-5.71, 2.04, 19.09], [-2.86, 2.04, 19.09]], "largest_force_eV_per_A": 0.015}, "run_times": ["structure search with the learned potential PET-MAD and D3 (44 atoms): 116 s on 16 vCPUs (AMD EPYC).", "r²SCAN+rVV10 relaxation of a slab in our DFT code, 7 runs (20 to 44 atoms): 22 to 182 s each on 16 vCPUs (AMD EPYC, Intel Xeon).", "r²SCAN+rVV10 single point of a slab in our DFT code, 7 runs (20 to 44 atoms): 13 to 124 s each on 16 vCPUs (AMD EPYC, Intel Xeon)."]}